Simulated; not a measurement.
{"formula": "Tl2NiBr5", "space_group": "I4mm", "property": "refractive index and optical absorption", "method": {"name": "r²SCAN+U+rVV10 by independent particles, moved to HSE06's gap, without excitons, local fields, phonons or spin–orbit coupling", "program": "dft", "known_error": "We have no test on magnets, and in our tests on 54 other crystals with direct gaps over 1.2 eV, it missed the refractive index measured below the gap by 3% on average."}, "notes": ["HSE06 can hold up moments and open a false gap in a compound that is really a metal, as many with one d electron or a mixed valence are.", "The onsets share the error of HSE06's gap. In our tests on 44 magnetic insulators of 3d metals, HSE06 missed the measured gap, mostly an edge of absorption, by 0.7 eV on average, and was usually too wide.", "Coordinates of k are in the reciprocal axes of the conventional cell.", "The remaining notes are on the crystal's structure and ground state.", "In our tests on five chlorides and bromides, the gap in r²SCAN with a U was up to 1.5 eV too narrow.", "r²SCAN+U+rVV10 can choose the wrong magnetic order, or give one to a crystal that really has none."], "caution": "Some of these results are doubtful; see the notes after them.", "values": {"refractive_index_at_long_wavelengths": 3.58, "electronic_permittivity": 12.8, "refractive_index_at_589_nm": 1.77, "refractive_index_at_589_nm_by_polarisation": {"across c": 1.64, "along c": 2.02}, "birefringence_at_long_wavelengths": 1.587, "birefringence_at_589_nm": 0.377, "abbe_number": null, "onset_of_direct_absorption_at_1_per_μm_eV": 0.49, "onset_above_band_gap_eV": 0.0, "onset_of_direct_absorption_at_10_per_μm_eV": 0.68, "direct_absorption_at_589_nm_per_μm": 6.1, "efficiency_of_an_ideal_solar_cell_0.5_μm_thick_by_direct_absorption_percent": 14.3}, "structure": {"cell": {"a": 7.542, "c": 8.721}, "sites": [["Tl", "4b", 0, 0.5, 0], ["Ni", "2a", 0, 0, 0.2177], ["Br", "2a", 0, 0, 0.9392], ["Br", "8c", 0.2235, 0.2235, 0.2568]], "relaxed_in": "r²SCAN+U+rVV10 (U = 2.4 eV on Ni)", "starting_structure": "a calculated one from the Alexandria database"}, "ground_state": {"method": "r²SCAN+U+rVV10", "program": "dft", "energy_above_hull_meV_per_atom": 136, "magnetic_order": "ferromagnetic"}, "notes_on_the_results": {"notes": ["Every transition is moved up by 0.33 eV, which makes the least direct gap 0.49 eV, as in HSE06. That is also its band gap.", "The transition across r²SCAN+U+rVV10's least direct gap, at the zone-boundary point k = (0.5, 0.5, 0), is weak: its Kane energy 2|p|²/m is 0.79 eV, as a mean over polarisations (1.2 across c and 0.00 along c). No transition at that point up to 3.0 eV higher has a mean Kane energy of 1 eV.", "Some polarisation reaches 1 per μm at 0.49 eV, and at 0.73 eV all of them do, a spread of 0.24 eV. By axis, it is first reached at 0.49 eV across c and 0.73 eV along c.", "Up to 7 eV, the mean ε₂, smoothed by 0.1 eV, has peaks of 15 at 0.9 eV, 2.4 at 2.8 eV and 7.0 at 5.7 eV.", "Light of 589 nm lies above the direct gap, so the index there is the real part of a complex one, which we haven't tested and which can change fast with the wavelength. The mean index rises by 0.8967 from 656 to 486 nm, for an Abbe number of 0.9, which doesn't count, since the crystal absorbs at or near those wavelengths.", "Sunlight (AM1.5G) offers 66.8 mA/cm² above the band gap of 0.49 eV, of which a film 500 nm thick on a mirror, with no reflection at its front, absorbs 66.7. With only the radiative loss of a perfect absorber with that gap, a film's efficiency would be 14.3%. That is as uncertain as the absorption near the edge.", "The shift exceeds the gap that it corrects, so the strength of the absorption near the edge is uncertain. Where that absorption is strong, the index is uncertain too, even at long wavelengths. In a magnet one shift for all transitions is crude, and those within an ion's own shell, which colour many such crystals, are missing. If p, d or f levels of Tl form a band edge, spin–orbit coupling mixes them, which can brighten a weak or forbidden transition, though not one that parity forbids, and can shrink the spread between polarisations."]}, "run_times": {"this_property": ["HSE06 single point with band energies, 3 runs (8 atoms, 3×3×3 k-mesh, spin-polarised): from 19 s to 60 s (both of those: bands at 6 k-points) on 16 vCPUs, summing to 1.8 min.", "PBEsol+U single point, 2 runs (8 atoms, 16 k-points, spin-polarised): 9 s each on 4 vCPUs (Intel Xeon).", "PBEsol+U search for the lowest filling of the orbitals (8 atoms, 16 k-points, spin-polarised, light settings): 9 s on 4 vCPUs (Intel Xeon).", "r²SCAN+U+rVV10 single point with independent-particle optics (8 atoms, 256 k-points, 89 bands, k·p interpolation between the k-points, spin-polarised): 3.0 min on 4 vCPUs (Intel Xeon).", "r²SCAN+U+rVV10 single point with independent-particle optics (8 atoms, 256 k-points, 1 k-point for the optics, 17 empty bands, spin-polarised): 2.0 min on 4 vCPUs (Intel Xeon).", "Together these used 50 vCPU-minutes."]}}